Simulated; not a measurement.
{"formula": "Pt2HfAl", "space_group": "P6_3/mmc", "property": "electric field gradients and quadrupole couplings", "method": {"name": "r²SCAN", "program": "dft", "known_error": "These runs use's own PAW data, which differ from the ground state's."}, "notes": ["The gradients are for atoms at rest. Vzz is the tensor's principal value of largest size. A coupling is the size of eQVzz/h, for the isotope's tabulated quadrupole moment Q (Stone, IAEA, INDC(NDS)-0833, 2021).", "Spin–orbit coupling is left out, which can move the gradients at and beside Hf and Pt. In our tests it moved some heavy elements' by next to nothing, and Bi's in Bi₂Se₃ by over half.", "We haven't compared a gradient at Pt with measurement, so the known error doesn't cover it."], "caution": "Some of these results are doubtful; see the notes after them.", "structure": {"cell": {"a": 4.256, "c": 8.634}, "sites": [["Hf", "2c", "1/3", "2/3", 0.25], ["Pt", "4f", "1/3", "2/3", 0.5875], ["Al", "2a", 0, 0, 0]], "relaxed_in": "r²SCAN", "starting_structure": "a guess, made by putting other elements into a known structure and scaling its cell"}, "values": {"sites": {"Hf": {"Vzz_1e21_V_per_m2": -19.4, "asymmetry": 0.0, "isotope": "177Hf", "quadrupole_coupling_size_MHz": 1585, "highest_NQR_line_MHz": 340}, "Pt": {"Vzz_1e21_V_per_m2": -13.4, "asymmetry": 0.0, "Vzz_axis": "along c (towards a neighbouring Pt)"}, "Al": {"Vzz_1e21_V_per_m2": 4.23, "asymmetry": 0.0, "isotope": "27Al", "quadrupole_coupling_size_MHz": 15.0, "highest_NQR_line_MHz": 4.49}}}, "ground_state": {"method": "r²SCAN", "program": "dft", "energy_above_hull_meV_per_atom": 0, "magnetic_order": "none"}, "notes_on_the_results": {"notes": ["By Löwdin's projections in the DFT code, Pt's d orbitals hold 8.95 electrons, and dxy + dx²−y² − (dxz + dyz)/2 − dz² is −0.03, with z along the axis of Vzz. These counts move charge from anions to cations, so they compare only between sites with like neighbours, and to about 0.03 electron. A positive imbalance makes Vzz more positive, but uneven p orbitals, which aren't counted, often outweigh it.", "The gradient at Pt is what is left of large parts that cancel.", "At Hf and Al, a coarser mesh of k-points may change the gradient by up to a quarter, or by 0.04 × 10²¹ V/m² where it is small."]}, "run_times": {"this_property": ["r²SCAN single point with electric field gradients (8 atoms, 3,610 k-points): 1.7 min on 4 vCPUs (Intel Xeon).", "r²SCAN single point with electric field gradients on a coarser k-mesh as a check (8 atoms, 1,800 k-points): 47 s on 4 vCPUs (Intel Xeon).", "r²SCAN single point (8 atoms, 864 k-points): 21 s on 4 vCPUs (AMD EPYC).", "Together these used 11 vCPU-minutes."]}}